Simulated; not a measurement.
{"formula": "Ag2GaAlTe4", "space_group": "I-4", "property": "point defect", "of": {"defect": "Ga on Ag's site", "site": ["Ag", "2a", 0, 0, 0]}, "method": {"name": "HSE06 supercell at one k-point, with the atoms held where r²SCAN+rVV10 left them after a search in PBEsol, and corrected for its size", "program": "VASP 6.6.1, with our DFT code for the band gap and the permittivities, and pydefect 0.10.1 for the correction", "known_error": "This sort of defect wasn't checked systematically, but donors' levels deeper than 0.1 eV were 0.3 eV from measured ones on average, and anion vacancies' 0.5 eV."}, "notes": ["Charges from +2 to 0 were calculated, in a supercell of 48 atoms whose images lie 11.7 Å apart. There, at one mean-value k-point, away from Γ, VASP relaxed eleven defect structures with PBEsol, and then, with r²SCAN+rVV10, the best at each charge that the defect held. A relaxation stops, often at its first step in the second functional, once it is predicted to gain under 4 meV more in the first or 8 meV in the second, and that gain is counted. One that runs out of steps may have up to 50 meV left. The size correction (after Kumagai and Oba) uses a static permittivity of 10.6 to 10.8 by axis. Of two sites it is on the one that is lowest at a charge of +2, by 0.00 eV in PBEsol. Its other charges were started only there, and on another site its levels may differ.", "The remaining notes are on the crystal's structure and ground state.", "r²SCAN+rVV10 puts Cu's and Ag's filled d levels too high, so such a compound's gap is typically 0.6 to 1.1 eV too narrow, and can close.", "With spin–orbit coupling a gap in r²SCAN+rVV10 is usually too narrow, so it needn't be nearer the real one than the gap without."], "caution": "Some of these results are doubtful; see the notes after them.", "values": {"host_band_gap_eV": 1.64, "stable_charges": [2, 0], "further_charges_may_be_stable": true, "transition_levels": [{"charges": "+2/0", "above_valence_band_eV": 0.72, "below_conduction_band_eV": 0.92}]}, "structure": {"cell": {"a": 6.339, "c": 12.021}, "sites": [["Ag", "2a", 0, 0, 0], ["Ag", "2c", 0, 0.5, 0.25], ["Ga", "2b", 0, 0, 0.5], ["Al", "2d", 0, 0.5, 0.75], ["Te", "8g", 0.2305, 0.25, 0.6254]], "relaxed_in": "r²SCAN+rVV10", "starting_structure": "a calculated one from the Open Quantum Materials Database"}, "ground_state": {"method": "r²SCAN+rVV10", "program": "our DFT code", "energy_above_hull_meV_per_atom": 1, "magnetic_order": "none"}, "notes_on_the_results": {"notes": ["VASP then ran HSE06 on three of the defect's structures and on the perfect cell, with the atoms held. Those are the states that were stable in r²SCAN or might become so, and the hybrid hasn't tested any other charge. The valence-band top is the perfect cell's highest level, moved by r²SCAN's step from its k-point to the true top, and the gap of 1.6 eV is HSE06's by our DFT code. These values leave out spin–orbit coupling, which narrows the ground state's gap by 0.17 eV.", "As the Fermi level rises through the gap, the defect's charge goes from +2 to 0. (+2/0) lies 0.72 eV above the valence-band top and 0.92 eV below the conduction-band bottom. It takes more than one electron at once, but there the charge +1 lies 0.02 eV higher, so near that a negative U isn't shown. No negative state was found to be stable in the gap.", "Counting from the valence-band top, the study from r²SCAN+rVV10's energies, in the same gap, has (+2/0) at 0.66 eV.", "At a charge of +2, it has 4 Te at 2.68 Å, where Ag had 4 Te at 2.78 Å. At a charge of 0, it has 1 Ag at 2.78 Å, 3 Te at 2.86 to 2.96 Å, 1 Al at 2.97 Å and 1 Ga at 3.14 Å, where Ag had 4 Te at 2.78 Å (of which 1 Te is now 4.62 Å away), and lies 2.1 Å off the site.", "No run was made at a negative charge, since the search stops where PBEsol shows no level of the defect's own for more electrons, so such a state isn't ruled out.", "At a charge of 0 it has moved so far that it is really an interstitial beside a vacancy. Places off the site weren't searched at a charge of +2, and so small an ion may lie lower at one. Only the nearest neighbours are listed, so longer bonds may be left out."]}, "run_times": {"this_property": ["Our DFT code, r²SCAN single point, 2 runs (8 atoms): 11 s (36 k-points) and 14 s (144 k-points) on 4 vCPUs.", "Our DFT code, r²SCAN single point with band energies, 3 runs (8 atoms): from 9 s (75 k-points, bands at 4 k-points) to 19 s (36 k-points, bands at 62 k-points) on 4 vCPUs (AMD EPYC), summing to 39 s.", "Our DFT code, HSE06 single point with band energies (8 atoms, 75 k-points, bands at 4 k-points): 2.1 min on 16 vCPUs (AMD EPYC).", "Our DFT code, r²SCAN DFPT Γ-point phonons, permittivity and Born charges with their ground state (8 atoms, 5×5×5 k-mesh, 7×7×7 k-mesh for the density and further k-points of its own for the field's response): 86 s on 16 vCPUs (AMD EPYC).", "pydefect, finite-size charge corrections, 10 runs: 2 to 3 s each on 4 vCPUs, summing to 22 s.", "Its runs, timed or not, include those on the perfect crystal, and the semilocal search for the defect's structures."]}}